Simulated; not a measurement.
{"formula": "Tl2PaTaO8", "space_group": "Cmmm", "property": "refractive index and optical absorption", "method": {"name": "r²SCAN by independent particles, moved to HSE06's gap, without excitons, local fields, phonons or spin–orbit coupling", "program": "dft", "known_error": "In our tests on 54 crystals with direct gaps over 1.2 eV, it missed the refractive index measured below the gap by 3% on average, while Abbe numbers were about a quarter too high, and absorption near the edge was often only half the measured."}, "notes": ["If p, d or f levels of Tl and Pa form a band edge, spin–orbit coupling mixes them, which can brighten a weak or forbidden transition, though not one that parity forbids, and can shrink the spread between polarisations. r²SCAN misplaces the f levels of Pa, so the transitions from or to them are unreliable.", "The onsets share the error of HSE06's gap. In our three tests on gaps that end in an empty f level, HSE06 without spin–orbit coupling lay 0 to 1.1 eV above the measured optical gap.", "The remaining notes are on the crystal's structure and ground state.", "Few compounds of Pa have been made, so a missing competing phase is likelier than usual.", "Where empty 5f levels set the gap, that in r²SCAN can be far narrower than a hybrid functional's, and we haven't tested it against measurement.", "With spin–orbit coupling a gap in r²SCAN is usually too narrow, so it needn't be nearer the real one than the gap without."], "caution": "Some of these results are doubtful; see the notes after them.", "structure": {"cell": {"a": 6.999, "b": 7.196, "c": 6.723}, "sites": [["Tl", "4k", 0, 0, 0.2601], ["Pa", "2b", 0.5, 0, 0], ["Ta", "2c", 0.5, 0, 0.5], ["O", "4g", 0.1994, 0, 0], ["O", "4h", 0.2164, 0, 0.5], ["O", "8n", 0, 0.3223, 0.2707]], "relaxed_in": "r²SCAN", "starting_structure": "a calculated one from the Alexandria database"}, "values": {"refractive_index_at_long_wavelengths": 2.19, "electronic_permittivity": 4.81, "refractive_index_at_589_nm": 2.27, "refractive_index_at_589_nm_by_polarisation": {"along a": 2.33, "along b": 2.12, "along c": 2.35}, "birefringence_at_long_wavelengths": 0.213, "birefringence_at_589_nm": 0.225, "abbe_number": 21, "onset_of_direct_absorption_at_1_per_μm_eV": 3.71, "onset_above_band_gap_eV": 0.66, "onset_of_direct_absorption_at_10_per_μm_eV": 4.44, "direct_absorption_at_589_nm_per_μm": 0, "efficiency_of_an_ideal_solar_cell_0.5_μm_thick_by_direct_absorption_percent": 0.9}, "ground_state": {"method": "r²SCAN", "program": "dft", "energy_above_hull_meV_per_atom": 43, "magnetic_order": "none"}, "notes_on_the_results": {"notes": ["Every transition is moved up by 0.98 eV, which makes the least direct gap 3.05 eV, as in HSE06. That is also its band gap.", "The transition across r²SCAN's least direct gap, at Γ, is weak: its Kane energy 2|p|²/m is 0.11 eV, as a mean over polarisations (0.33 along a, 0.00 along b and 0.00 along c). The first transition at that point whose mean Kane energy is 1 eV or more lies 1.32 eV higher.", "Direct absorption that is under 1 per μm, but can still matter in a thick piece, begins at the least direct gap of 3.05 eV.", "Some polarisation reaches 1 per μm at 3.68 eV, and at 3.95 eV all of them do, a spread of 0.27 eV. By axis, it is first reached at 3.72 eV along a, 3.68 eV along b and 3.95 eV along c.", "Up to 10 eV, the mean ε₂, smoothed by 0.1 eV, has peaks of 7.0 at 5.9 eV and 6.9 at 6.9 eV.", "Sunlight (AM1.5G) offers 1.6 mA/cm² above the band gap of 3.05 eV, of which a film 500 nm thick on a mirror, with no reflection at its front, absorbs 0.4. With only the radiative loss of a perfect absorber with that gap, a film's efficiency would be 0.9%.", "Spin–orbit coupling, which is left out, narrows the least direct gap by 0.13 eV, and may move the onsets by as much."]}, "run_times": {"this_property": ["HSE06 single point (12 atoms, 64 k-points): 20 s on 16 vCPUs (AMD EPYC).", "r²SCAN single point with independent-particle optics (12 atoms, 96 k-points, 48-point k-mesh for the optics, 104 bands, k·p interpolation between the k-points): 63 s on 4 vCPUs (Intel Xeon).", "r²SCAN single point with independent-particle optics (12 atoms, 96 k-points, 1 k-point for the optics, 35 empty bands): 20 s on 4 vCPUs (Intel Xeon).", "Together these used 11 vCPU-minutes."]}}